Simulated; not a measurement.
{"formula": "YbCo2", "space_group": "Fd-3m", "property": "optical response and colour of a metal", "method": {"name": "r²SCAN", "program": "dft", "known_error": "In our tests on 21 metals, its reflectance near 633 nm missed the measured one by 4 percentage points in the median, but by 19 to 28 in copper, TiN and AuAl₂, and in an earlier test by 38 in VN."}, "notes": ["The spectrum is that of independent particles, without local fields or spin–orbit coupling. The free electrons' damping isn't calculated, but taken as 0.1 eV. The transitions between bands are smeared by 0.1 eV, and their lifetimes, which would smooth peaks and dips, are left out.", "A reflectance is a flat surface's at normal incidence, and the colour is that of its mirror reflection in daylight. They and ε are means over polarisations. The film is free-standing and has that mean ε, and the sunlight is AM1.5G. The sphere is far smaller than the wavelength, and a value for a range is a mean over photon energy.", "These are the figures of the magnetic order that is given, and can change much with that order. The plasma energy and colour can be far off if the moments are false. Correlation, which makes the electrons of a narrow f band heavier, is left out, so the real plasma energies are probably lower. r²SCAN misplaces the f levels of Yb, so the transitions from or to them are unreliable.", "The lowest plasmon is taken as the first energy at which ε₁ rises through zero with an ε₂ under 2, or under 5 if that zero is sharp. The strongest peak of energy loss can lie far higher. Over 8 eV ε₁ often grazes zero, so the plasmon can be many eV wide, and another zero could have counted. Its energy hasn't been tested against measurement.", "The remaining notes are on the crystal's structure and ground state.", "r²SCAN binds trivalent Yb too weakly, by about 0.6 eV for each Yb atom beyond its usual error, and divalent YbCl₂ by 0.4, in our tests against measurement. It also puts Yb's filled 4f levels too high, which narrows the gap of a compound of divalent Yb or closes it.", "r²SCAN can give a metal moments that are too large, or that the real one lacks, and can choose the wrong order."], "caution": "The crystal's structure or ground state is in some doubt; see the notes after the results.", "structure": {"origin_choice": 2, "cell": {"a": 7.106}, "sites": [["Yb", "8a", 0.125, 0.125, 0.125], ["Co", "16d", 0.5, 0.5, 0.5]], "relaxed_in": "r²SCAN", "starting_structure": "a measured one from the Crystallography Open Database"}, "values": {"unscreened_plasma_energy_of_free_electrons_eV": 3.49, "lowest_plasmon_eV": 14.66, "interband_onset_eV": null, "reflectance_percent": {"450 nm": 56, "550 nm": 65, "633 nm": 67, "650 nm": 66}, "permittivity_at_633_nm": {"ε1": -11, "ε2": 27}, "interband_ε2": {"0.5 eV": 56, "0.75 eV": 57, "1 eV": 63, "1.25 eV": 46, "1.5 eV": 34, "2 eV": 25, "3 eV": 10, "5 eV": 6.3}, "plasmonic_quality_−ε1/ε2_at_633_nm": 0.41, "colour_CIELAB": {"L*": 84, "a*": 0, "b*": 7, "C*": 7}, "sunlight_absorbed_by_an_opaque_piece_percent": 35, "daylight_through_a_10_nm_film_percent": 22, "absorption_of_a_small_sphere_in_water_um2_per_um3": {"400 to 700 nm": 17, "700 to 1350 nm": 3.6}, "mean_interband_ε2_from_800_to_2500_nm": 52}, "ground_state": {"method": "r²SCAN", "program": "dft", "energy_above_hull_meV_per_atom": 0, "magnetic_order": "ferromagnetic"}, "notes_on_the_results": {"notes": ["The mean ε₁ first rises through zero at 0.46 eV, but with an ε₂ of 69 that is too damped to count as a plasmon. The lowest zero that is sharp, or has little loss, is the plasmon at 14.66 eV.", "The mean ε₂ of the transitions between bands is already over 1 at 0.3 eV, the lowest energy that is looked at, so no onset is given. A clear window, in which it stays under 1 just above the plasmon, is looked for only where the plasmon lies under 5 eV.", "The absorption of a small sphere of it in water has no strong, clear peak between 0.5 and 5 eV, but rises to 81 μm² per μm³ by 5 eV. The sphere's plasmon needs ε₁ near −3.5 and a small ε₂.", "The remaining notes are on the crystal's structure and ground state.", "Spin–orbit coupling takes the ground state's density of states at the Fermi level from 1.10 to 1.49 per eV per atom. So large a change may come from a sharp peak, and is then unreliable."]}, "run_times": {"this_property": ["r²SCAN single point with independent-particle optics (6 atoms, 1,024 k-points, 58 empty bands, spin-polarised): 4.8 min on 4 vCPUs (AMD EPYC)."]}}